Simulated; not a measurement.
{"formula": "YZrIn2", "space_group": "Cmmm", "property": "Bader charges", "method": {"name": "r²SCAN, with Bader's analysis of the density", "program": "our DFT code", "known_error": "In our tests on over 100 crystals, our DFT code's and VASP's mean charges of an element differed by 0.01 e in the median, and by about 0.3 e at most, in perchlorates, where our DFT code's match a calculation with all the electrons."}, "notes": ["A Bader charge is not an oxidation state: in a salt it's usually smaller, and in an alloy it also counts how the atoms share the space.", "Our own script averages the atoms' charges, and gives any maximum of the density on a bond between two like atoms of a non-metal or metalloid to those atoms.", "Electrons between the atoms, as in an electride, count as an atom's unless the density has a maximum there.", "The remaining notes are on the crystal's structure and ground state.", "r²SCAN can give a metal moments that are too large, or that the real one lacks, and can choose the wrong order."], "caution": "The crystal's structure or ground state is in some doubt; see the notes after the results.", "structure": {"cell": {"a": 6.574, "b": 8.938, "c": 3.264}, "sites": [["Y", "2a", 0, 0, 0], ["Zr", "2b", 0.5, 0, 0], ["In", "4f", 0.25, 0.25, 0.5]], "relaxed_in": "r²SCAN", "starting_structure": "a calculated one from the Alexandria database"}, "values": {"mean_charges_e": {"Y": 1.3, "Zr": 0.85, "In": -1.08}, "mean_basin_volumes_Å3": {"Y": 17.4, "Zr": 20.3, "In": 29.1}}, "ground_state": {"method": "r²SCAN", "program": "our DFT code", "energy_above_hull_meV_per_atom": 64, "magnetic_order": "antiferromagnetic", "kind_of_order_is_decided_in_this_method": false}, "notes_on_the_results": {"notes": ["The remaining notes are on the crystal's structure and ground state.", "The magnetic order is undecided, since the lowest states are too close to rank with confidence."]}, "run_times": {"this_property": ["Our DFT code, r²SCAN single point with Bader charges (8 atoms, 1,100 k-points, spin-polarised): 46 s on 16 vCPUs (Intel Xeon)."]}}